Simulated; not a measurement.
{"formula": "LiSO3F", "space_group": "C2/m", "property": "Bader charges", "method": {"name": "r²SCAN+rVV10, with Bader's analysis of the density", "program": "our DFT code", "known_error": "In our tests on over 100 crystals, our DFT code's and VASP's mean charges of an element differed by 0.01 e in the median, and by about 0.3 e at most, in perchlorates, where our DFT code's match a calculation with all the electrons."}, "notes": ["A Bader charge is not an oxidation state: in a salt it's usually smaller, and in an alloy it also counts how the atoms share the space.", "Our own script averages the atoms' charges, and gives any maximum of the density on a bond between two like atoms of a non-metal or metalloid to those atoms.", "The remaining notes are on the crystal's structure and ground state.", "The gap in r²SCAN+rVV10 is typically 20 to 30% too narrow, by our tests."], "values": {"mean_charges_e": {"Li": 0.92, "S": 4.11, "O": -1.43, "F": -0.74}, "mean_basin_volumes_Å3": {"Li": 3.2, "S": 3.5, "O": 17.4, "F": 14.2}}, "structure": {"cell": {"a": 8.436, "b": 7.458, "c": 4.649, "beta": 92.42}, "sites": [["Li", "4g", 0, 0.1929, 0], ["S", "4i", 0.2915, 0, 0.2948], ["O", "4i", 0.1248, 0, 0.1994], ["O", "8j", 0.1267, 0.3361, 0.7642], ["F", "4i", 0.2839, 0, 0.6321]], "relaxed_in": "r²SCAN+rVV10", "starting_structure": "a measured one from the Crystallography Open Database"}, "ground_state": {"method": "r²SCAN+rVV10", "program": "our DFT code", "energy_above_hull_meV_per_atom": 0, "magnetic_order": "none"}, "notes_on_the_results": {"notes": ["The remaining notes are on the crystal's structure and ground state.", "Its volume ends 10% smaller and its cell's c ends 7% shorter than in the measured structure from which it began. The calculation leaves out thermal and zero-point expansion."]}, "run_times": {"this_property": ["Our DFT code, r²SCAN+rVV10 single point with Bader charges (12 atoms, 288 k-points): 8 s on 16 vCPUs (AMD EPYC)."]}}